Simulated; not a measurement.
{"formula": "TmCuS2", "space_group": "Pnma", "property": "Bader charges", "method": {"name": "r²SCAN, with Bader's analysis of the density", "program": "our DFT code", "known_error": "In our tests on ten compounds of lanthanides with 4f in the core, our DFT code's charge on the lanthanide was 0.03 to 0.08 e higher than VASP's, and no other element's differed by more."}, "notes": ["A Bader charge is not an oxidation state: in a salt it's usually smaller, and in an alloy it also counts how the atoms share the space.", "Our own script averages the atoms' charges, and gives any maximum of the density on a bond between two like atoms of a non-metal or metalloid to those atoms.", "The remaining notes are on the crystal's structure and ground state.", "Tm is calculated as trivalent, with its 4f electrons held in the core, so their moment and levels are left out. Its PAW file is pslibrary's, regenerated with an added f projector that was set by agreement with VASP.", "Tm's empty 4f level may really lie below the conduction band, and narrow the gap.", "r²SCAN puts Cu's and Ag's filled d levels too high, so such a compound's gap is typically 0.6 to 1.1 eV too narrow, and can close."], "values": {"mean_charges_e": {"Tm": 1.96, "Cu": 0.49, "S": -1.23}, "mean_basin_volumes_Å3": {"Tm": 14.2, "Cu": 13.2, "S": 26.2}}, "structure": {"cell": {"a": 13.209, "b": 3.896, "c": 6.201}, "sites": [["Tm", "4c", 0.1341, 0.25, -0.0004], ["Cu", "4c", 0.455, 0.25, 0.1201], ["S", "4c", 0.2948, 0.25, 0.2607], ["S", "4c", 0.4601, 0.25, 0.7425]], "relaxed_in": "r²SCAN", "starting_structure": "a measured one from the Crystallography Open Database"}, "ground_state": {"method": "r²SCAN", "program": "our DFT code", "energy_above_hull_meV_per_atom": 0, "magnetic_order_without_4f_moments": "none"}, "run_times": {"this_property": ["Our DFT code, r²SCAN single point with Bader charges (16 atoms, 112 k-points): 40 s on 4 vCPUs (AMD EPYC)."]}}